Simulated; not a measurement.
{"formula": "GaN", "space_group": "P6_3mc", "property": "point defect", "of": {"defect": "interstitial Mg"}, "method": {"name": "r²SCAN supercell at one k-point, searched from several starting structures in PBEsol, corrected for its size, and set against HSE06's band edges, with the energies of the states that are stable or nearly so from a larger supercell of 140 atoms", "program": "VASP 6.6.1, with our DFT code for the band edges and the permittivity, and pydefect 0.10.1 for the correction", "known_error": "This sort of defect wasn't checked systematically, but donors' levels deeper than 0.1 eV were 0.4 eV from measured ones on average, and anion vacancies' 0.6 eV; formation energies were 0.5 eV off for Schottky and Frenkel pairs, nearly all in halides, and a like calculation of neutral oxygen vacancies was 0.8 eV off; those tests had no larger supercell."}, "notes": ["Charges from +2 to 0 were calculated, in a supercell of 72 atoms whose images lie 9.5 Å apart. There, at one mean-value k-point, away from Γ, VASP relaxed seven defect structures with PBEsol, and then, with r²SCAN, the best at each charge that the defect held. A relaxation stops, often at its first step in the second functional, once it is predicted to gain under 4 meV more in the first or 8 meV in the second, and that gain is counted. One that runs out of steps may have up to 50 meV left. The size correction (after Kumagai and Oba) uses a static permittivity of 9.6 to 10.6 by axis.", "The remaining notes are on the crystal's structure and ground state.", "The gap in r²SCAN is typically 20 to 30% too narrow, by our tests."], "caution": "Some of these results are doubtful; see the notes after them.", "values": {"host_band_gap_eV": 3.2, "stable_charges": [2, 1, 0], "further_charges_may_be_stable": true, "transition_levels": [{"charges": "+2/+1", "above_valence_band_eV": 3.09, "below_conduction_band_eV": 0.11, "kind": "shallow donor"}, {"charges": "+1/0", "above_valence_band_eV": 3.17, "below_conduction_band_eV": 0.03, "kind": "shallow donor"}], "formation_energy_with_fermi_level_at_valence_band_top_eV": {"+2": -0.24, "+1": 2.85, "0": 6.02}, "formation_energy_with_fermi_level_in_mid_gap_eV": 2.96, "growth_for_these_energies": {"favours_the_defect": "most", "chemical_potentials_from_elements_at_0_K_eV": {"Mg": -0.67}, "in_equilibrium_with": ["elemental Ga", "solid Mg₃N₂ from the Materials Project"]}}, "structure": {"cell": {"a": 3.183, "c": 5.183}, "sites": [["Ga", "2b", "1/3", "2/3", 0], ["N", "2b", "1/3", "2/3", 0.3768]], "relaxed_in": "r²SCAN", "starting_structure": "a calculated one from the Materials Project"}, "ground_state": {"method": "r²SCAN", "program": "our DFT code", "energy_above_hull_meV_per_atom": 0, "magnetic_order": "none"}, "notes_on_the_results": {"notes": ["Aligned by the mean electrostatic potential, HSE06's valence-band top lies 0.56 eV below r²SCAN's, and its conduction-band bottom 0.30 eV above r²SCAN's, whose gap is 2.34 eV with the supercell's settings. Unless it is said below, a deep level stays put while those edges move, so its depth changes by that edge's shift.", "With r²SCAN, VASP also relaxed the states that are stable or nearly so in a larger supercell, of 140 atoms whose images lie 12.2 Å apart, and corrected them likewise. That changed their energies by −0.18 eV at +2. The results include those changes, while the structures and any other state's energy are the first cell's. Counting from the valence-band top, the first cell alone gave (+2/+1) shallow, about 0.11 eV from the conduction-band bottom by a hydrogen-like model; (+1/0) shallow, about 0.027 eV from the conduction-band bottom by a hydrogen-like model. A still larger cell might move the formation energy by up to as much again, either way.", "The level (+2/+1) is shallow: no deeper state of its electron was found by a search that began in PBEsol, and a hydrogen-like model with a calculated band mass of 0.19 free-electron masses binds it by roughly 0.11 eV. The level (+1/0) is shallow: no deeper state of its electron was found by a search that began in PBEsol, and a hydrogen-like model with a calculated band mass of 0.19 free-electron masses binds it by roughly 0.027 eV.", "At a charge of +2, it has 6 N at 2.03 to 2.39 Å and 3 Ga at 2.33 Å.", "From its element at 0 K, whatever else that would form, it costs 0.67 eV less.", "No run was made at a negative charge, since the search stops where PBEsol shows no level of the defect's own for more electrons, so such a state isn't ruled out.", "N₂ is taken as no richer than at 1000 K and 1 bar, and all else is at 0 K. With the Fermi level less than 0.12 eV above the valence-band top its energy is below zero, so it would form until it had pushed the Fermi level back.", "Only the nearest neighbours are listed, so longer bonds may be left out. HSE06 often makes so wide a gap too narrow, by a few tenths of an eV or, in the widest, by over 2 eV, so levels may lie further from one edge or both than is given, and one just inside the true gap may be missed. The edges' error also passes into the formation energies of charged states, and of those with a shallow or localised carrier."]}, "run_times": {"this_property": ["Our DFT code, r²SCAN single point (4 atoms, 245 k-points): 5 s on 4 vCPUs (AMD EPYC).", "Our DFT code, HSE06 single point (4 atoms, 245 k-points): 9 s on 16 vCPUs (AMD EPYC).", "Our DFT code, r²SCAN single point with band energies (4 atoms, 486 k-points, bands at 4 k-points): 3 s on 4 vCPUs (AMD EPYC).", "Our DFT code, r²SCAN DFPT Γ-point phonons, permittivity and Born charges with their ground state (4 atoms, 486 k-points, 486-point k-mesh for the density and further k-points of its own for the field's response): 17 s on 4 vCPUs (AMD EPYC).", "pydefect, finite-size charge corrections, 6 runs: 2 s each on 4 vCPUs (Intel Xeon), summing to 12 s.", "Its runs, timed or not, include those on the perfect crystal, and any on an element, but not those behind its hull of competing phases."]}}